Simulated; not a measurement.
{"formula": "Y4C", "space_group": "P-3m1", "property": "relaxed structure and formation energy", "method": {"name": "r²SCAN", "program": "dft", "known_error": "On alloys and other crystals with few anions or none in our tests, it missed measured formation enthalpies by 0.05 eV per atom and volumes by 1.5% on average. Its competing phases and elements may have used any of our builds. Put on one zero, their energies agreed within 0.13 meV per atom in nine of ten, but about one magnetic run in fifty ended in another state."}, "notes": ["A learned potential took the relaxation's first steps, and DFT finished it. No distortion of lower symmetry was looked for, except any that an order of spins or orbitals brings, so the crystal may be unstable against one.", "The hull is built from a list of measured and predicted phases of these elements, in the same method. Most of those were relaxed by a learned potential and then loosely by DFT, which in a few left the potential's cell as it was.", "In our tests the cohesive energies of 22 transition metals missed by 0.4 eV per atom on average, and a compound carries its elements' errors in proportion.", "The states at the Fermi level are averaged over about 0.1 eV.", "A label such as Y1 counts that element's sites, in the structure's order.", "The formation energy is relative to hcp Y (ferromagnetic in r²SCAN, unlike the real metal; the moments lower that metal by about 40 meV per Y atom) and graphite.", "Our list of phases has no other structure of this formula, so none was compared.", "r²SCAN can give a metal moments that are too large, or that the real one lacks, and can choose the wrong order."], "caution": "Some of these results are doubtful; see the notes after them.", "structure": {"cell": {"a": 3.584, "c": 12.471}, "sites": [["Y", "2d", "1/3", "2/3", 0.1079], ["Y", "2d", "1/3", "2/3", 0.3863], ["C", "1a", 0, 0, 0]], "relaxed_in": "r²SCAN", "before_relaxation": {"source": "a calculated one from the Alexandria database", "space_group": "P-3m1", "cell": {"a": 3.564, "c": 12.574}, "sites": [["Y", "2d", "1/3", "2/3", 0.1074], ["Y", "2d", "1/3", "2/3", 0.3887], ["C", "1a", 0, 0, 0]]}}, "values": {"formation_energy_eV_per_atom": -0.165, "energy_above_hull_meV_per_atom": 86, "cohesive_energy_eV_per_atom": 4.98, "band_gap_eV": 0.0, "states_at_fermi_level_per_eV_per_atom": 0.67, "unenhanced_sommerfeld_coefficient_mJ_per_K2_per_mol_of_atoms": 1.57, "density_g_per_cm3": 4.4, "volume_Å3_per_atom": 27.75, "magnetic_order": "ferromagnetic", "kind_of_order_is_decided_in_this_method": false, "net_moment_μB_per_formula_unit": 1.6, "dimensions_of_bonding": 3, "is_polar": false, "nearest_neighbours_Å": {"Y–C": 2.47, "Y–Y": 3.39}, "neighbours": {"Y1": "3 C at 2.47 Å and 10 Y (3 at 3.39, 1 at 3.47 and 6 at 3.58 Å)", "Y2": "10 Y (1 at 3.47, 3 at 3.51 and 6 at 3.58 Å)", "C": "6 Y at 2.47 Å [CY₆ octahedron, angles 87 to 93°]"}, "lowest_mixture_of_other_formulas": [{"formula": "Y2C", "space_group": "R-3m", "share_of_atoms": 0.6, "formation_energy_eV_per_atom": -0.418, "structure_is_from": "the Materials Project"}, {"formula": "Y", "share_of_atoms": 0.4}], "energy_above_that_mixture_meV_per_atom": 86}, "notes_on_the_results": {"notes": ["In a separate calculation of its elastic constants at 0 K, a strain lowered the structure's energy, so it came out mechanically unstable. These values are for it undistorted.", "Through its 3 C, Y1 shares edges with 3 Y, and corners with 9 Y (Y–C–Y 93 to 180°).", "The magnetic order is undecided, since the lowest states are too close to rank with confidence."]}, "run_times": {"relaxation_and_ground_state": ["The learned potential PET-MAD, first guess at the structure, which DFT may not use (5 atoms): 15 s on 4 vCPUs (AMD EPYC).", "r²SCAN single point, 8 runs: from 8 s (5 atoms, 450 k-points, light settings) to 35 s (5 atoms, 784 k-points, spin-polarised) on 4 vCPUs (AMD EPYC), summing to 2.7 min.", "r²SCAN single point, 7 runs (spin-polarised): from 20 s (5 atoms, 1,536 k-points) to 79 s (20 atoms, 384 k-points) on 16 vCPUs (AMD EPYC), summing to 4.1 min.", "r²SCAN relaxation (5 atoms, 324 k-points, spin-polarised, 4 steps): 11 s on 16 vCPUs (AMD EPYC).", "r²SCAN single point with band energies (5 atoms, 1,536 k-points, bands at 182 k-points, spin-polarised): 24 s on 16 vCPUs (AMD EPYC).", "Together these used 87 vCPU-minutes."]}}